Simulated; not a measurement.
{"formula": "Mg10ZnIn6", "space_group": "P-31m", "property": "Bader charges", "method": {"name": "r²SCAN, with Bader's analysis of the density", "program": "our DFT code", "known_error": "In our tests on over 100 crystals, our DFT code's and VASP's mean charges of an element differed by 0.01 e in the median, and by about 0.3 e at most, in perchlorates, where our DFT code's match a calculation with all the electrons."}, "notes": ["A Bader charge is not an oxidation state: in a salt it's usually smaller, and in an alloy it also counts how the atoms share the space.", "Our own script averages the atoms' charges, and gives any maximum of the density on a bond between two like atoms of a non-metal or metalloid to those atoms.", "Electrons between the atoms, as in an electride, count as an atom's unless the density has a maximum there."], "structure": {"cell": {"a": 8.611, "c": 6.022}, "sites": [["Mg", "2c", "1/3", "2/3", 0], ["Mg", "2d", "1/3", "2/3", 0.5], ["Mg", "6k", 0.2611, 0, 0.2732], ["Zn", "1a", 0, 0, 0], ["In", "6k", 0.3873, 0, 0.759]], "relaxed_in": "r²SCAN", "starting_structure": "a calculated one from the Alexandria database"}, "values": {"mean_charges_e": {"Mg": 1.44, "Zn": -1.56, "In": -2.14}, "mean_basin_volumes_Å3": {"Mg": 8.4, "Zn": 34.6, "In": 44.8}}, "ground_state": {"method": "r²SCAN", "program": "our DFT code", "energy_above_hull_meV_per_atom": 62, "magnetic_order": "none"}, "run_times": {"this_property": ["Our DFT code, r²SCAN single point with Bader charges (17 atoms, 324 k-points): 9 s on 16 vCPUs (AMD EPYC)."]}}